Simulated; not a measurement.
{"fragment": "Co(EtCp)2", "formula": "CoC14H18", "covered_by": "(EtCp)*, 3 in the cell, or 2.0 a nm²", "abbreviations": {"EtCp": "ethylcyclopentadienyl, C7H9"}, "face": "CoSi₂(111)", "about": "Part of a network of reactions for the thermal atomic layer deposition of CoSi2 on itself. The slab was cut from the crystal at rev-vdW-DF2's lattice (a = 5.349 Å), and is 10.7 Å thick, with its lowest 50% of atoms held and Si outermost. In rev-vdW-DF2 it had the lowest surface energy of 18 endings of 9 low-index faces that aren't polar, each in its smallest cell, at chemical potentials midway between those of the film's equilibria with its two neighbouring solids. In rev-vdW-DF2's tests of this slab with Cl, CO and an adatom, a finer k-mesh than the energies' moved an energy of adsorption by up to 0.02 eV (1.6%), a wider cell (where the site was the same) by 0.01 eV (1.2%), and more held layers by 0.09 eV (7.5%), where the percentages are of those energies' mean size.", "method": "Plane-wave PAW DFT in our DFT code. rev-vdW-DF2 made the structures and vibrations, from starts that learned potentials proposed, and r²SCAN+rVV10, optB88-vdW and RPBE are single points on those structures. optB88-vdW is close kin to rev-vdW-DF2, so their agreement shows little. RPBE has no dispersion, so it binds large fragments too weakly, to the slab and to each other. A star marks what is adsorbed. Energies are electronic, with no zero-point energy unless they say so. PET-MAD ran with D3 dispersion. The slab is Co48Si96, with its lowest 72 atoms held, in a cell of 1.49 nm² by 35 Å, with a dipole correction. Its k-mesh is 2×2 shifted for structures and 3×3 shifted for energies, which are extrapolated from a Gaussian smearing of 0.2 eV. Each energy had a search for lower electronic states. rev-vdW-DF2's also tested for a magnet, and the other methods have spin only where it found one. In a bond or a structure the slab's atoms are marked (s) and the layer's (l), and z is from the slab's highest atom under the layer alone. Atoms count as bonded within 1.22 times the sum of their covalent radii plus 0.1 Å, and hollows of different stacking aren't told apart. Wavenumbers are with the slab held still, so by the reduced mass the stretch of a bond to one of its atoms is too low, by up to about half where that atom is much the lighter. The layer is held still too, so the stretch of a heavy atom's bond to one of its light atoms can be several times too low. The layer's copies are spectators, and whatever the equation names is added to them. Every structure has that same count, which stay whole on the slab but are arranged anew, and its energy is taken against the layer alone, as its own search arranged it, which needn't be the lowest way. What is added can squeeze the spectators into the rest of a small cell, which can cost more than on a wide face at this coverage. Only a metal atom that is added, bare or in a complex, may bond to spectators, and not if one of its ligands is their like. Any other bond to one counts as another species, and so as another step. Whether such a layer would form, or last at a process's temperature, isn't tested here.", "the_layer_alone_in_rev-vdW-DF2": {"copies_by_their_bonds": {"C to 1 Co and 1 Si (×2); C to 1 Si": 3}}, "known_errors": ["Against 9 binding energies of H, O and small molecules on Ru, Rh and Ir, derived from measurements, the mean absolute error was 0.33 eV (29% of the mean size) in rev-vdW-DF2, 0.49 (43%) in r²SCAN+rVV10, 0.33 (29%) in optB88-vdW and 0.29 (25%) in RPBE. In rev-vdW-DF2, all of them were too strong. RPBE's error is mostly that of NH₃ and two alkanes, which it binds too weakly or not at all. In rev-vdW-DF2, 7 differences between them of over 0.2 eV (0.61 on average) were 25% off, and 100% had the right sign. So rev-vdW-DF2 missed our pass mark (0.2 eV and 25%, with differences under 50% off and 85% right in sign). Trends between faces are barely tested. No measured case had a halogen, a precursor or a large ligand, or was on Mo or a compound.", "In all 26 whole reactions that were checked against tabulated enthalpies (of metal halides, carbonyls and RuO₄), all four methods put the way from the gaseous precursor to the film too far uphill, by a mean 1.6 to 1.9 eV a molecule (47% to 57% of the mean size). Their spread doesn't show this error, and how it's shared among the steps is unknown.", "That check is of clean faces. Among spectators only two values were checked, water's binding among O on Ru and CO's barrier to burning among O on Rh (with 0.44 of a layer, against the measured 0.5), and the mean absolute error was 0.18 eV (20% of the mean size) in rev-vdW-DF2, 0.33 (37%) in r²SCAN+rVV10, 0.18 (21%) in optB88-vdW and 0.27 (30%) in RPBE. These are too few for a pass.", "A lower arrangement may exist. A fragment that is no step's reactant has seldom had such a start.", "Of 161 random states and tops on covered faces, a search twice as long from another seed found one lower by over 0.1 eV for 29 (18%), by 1.12 eV at most, and only a higher one for 25. It found one for 1 of the 2 that had none.", "In 14 random cases with no spin in the narrower cells, VASP's r²SCAN+rVV10 gave the saddles' heights over their two ends within 0.008 eV of this program's on average (1.0% of their mean size), and 0.04 eV at worst."], "search": "The learned potential PET-MAD relaxed 56 starts, and then 32 changes to the lowest. The starts brought the free molecule down onto the layer or into a hole in it, or took its poses from the clean face, so a lower form may lie behind a barrier. Another learned potential relaxed the lowest again. DFT relaxed 5 of the proposed structures.", "reaction": "Co(EtCp)2(g) → Co(EtCp)2*", "its_energy_eV": {"covered": {"rev-vdW-DF2": -1.01, "r²SCAN+rVV10": -1.01, "optB88-vdW": -1.25, "RPBE": 0.36, "range": "1.61 eV, 177% of their mean size (0.24 eV without RPBE)", "signs": "differ, but only by RPBE's"}, "clean": {"rev-vdW-DF2": -1.85, "r²SCAN+rVV10": -1.96, "optB88-vdW": -1.95, "RPBE": -0.57}}, "rise_from_the_clean_face_eV": {"rev-vdW-DF2": 0.84, "r²SCAN+rVV10": 0.95, "optB88-vdW": 0.7, "RPBE": 0.93, "range": "0.25 eV, 29% of their mean size (0.25 eV without RPBE)", "signs": "agree"}, "in_rev-vdW-DF2": {"bonded": "it lies clear of the slab", "bonded_on_the_clean_face": "no bond to the slab", "bonds_to_the_slab_Å": "none, and the nearest contact is 3.65 Å", "own_bonds_Å": {"C2–C6": 1.53, "Co1–C9": 2.11, "C6–C9": 1.5, "Co1–C10": 2.06, "C9–C10": 1.44, "Co1–C12": 2.08, "C10–C12": 1.43, "Co1–C14": 2.04, "C12–C14": 1.43, "Co1–C16": 2.08, "C9–C16": 1.43, "C14–C16": 1.44, "C18–C22": 1.53, "Co1–C25": 2.08, "C22–C25": 1.5, "Co1–C26": 2.06, "C25–C26": 1.44, "Co1–C28": 2.08, "C26–C28": 1.42, "Co1–C30": 2.05, "C28–C30": 1.43, "Co1–C32": 2.09, "C25–C32": 1.43, "C30–C32": 1.44}, "bader_charge_e": 0.34, "bader_charges_e": {"Co1": 0.7, "C2": 0.03, "C6": 0.06, "C9": -0.07, "C10": -0.12, "C12": -0.1, "C14": -0.12, "C16": -0.11, "C18": 0.03, "C22": 0.07, "C25": -0.09, "C26": -0.12, "C28": -0.09, "C30": -0.11, "C32": -0.11}, "work_function_eV": {"the_layer_alone": 3.88, "with_it": 2.78}, "moment_of_the_cell_μB": 0.59, "wavenumbers_cm-1": "35 38 47 60 62 64 72 85 95 111 125 180 197 225 229 243 265 290 315 339 353 379 390 426 434 453 493 571 580 615 623 759 766 788 798 808 814 815 836 856 860 868 889 891 897 971 974 1008 1018 1026 1036 1038 1041 1046 1053 1062 1063 1186 1188 1213 1228 1248 1250 1292 1299 1332 1335 1353 1358 1362 1366 1383 1391 1416 1423 1444 1449 1450 1454 1465 1465 2906 2910 2932 2943 2943 2953 3003 3015 3019 3022 3104 3116 3116 3123 3127 3141 3148 3161", "to_the_nearest_spectators_Å": ["H4–H(l) 2.31", "H33–C(l) 2.50", "H11–C(l) 2.55"], "structure_Å": "Co1 0.00 0.00 5.93; C2 3.56 1.42 4.68; H3 3.57 0.33 4.88; H4 4.25 1.61 3.85; H5 3.96 1.93 5.57; C6 2.15 1.91 4.35; H7 2.19 2.99 4.13; H8 1.79 1.44 3.41; C9 1.14 1.70 5.44; C10 -0.27 1.95 5.32; H11 -0.79 2.24 4.41; C12 -0.89 1.76 6.59; H13 -1.95 1.86 6.81; C14 0.13 1.31 7.49; H15 -0.02 1.03 8.53; C16 1.38 1.30 6.78; H17 2.34 1.00 7.21; C18 3.09 -2.27 6.63; H19 3.24 -2.73 5.64; H20 3.31 -1.20 6.54; H21 3.83 -2.72 7.32; C22 1.67 -2.51 7.14; H23 1.50 -3.59 7.26; H24 1.55 -2.08 8.15; C25 0.59 -1.97 6.25; C26 -0.78 -1.76 6.64; H27 -1.17 -1.90 7.65; C28 -1.53 -1.35 5.51; H29 -2.58 -1.10 5.49; C30 -0.61 -1.23 4.41; H31 -0.86 -0.91 3.40; C32 0.69 -1.66 4.86; H33 1.59 -1.68 4.25; H(l) 3.61 2.77 1.96; C(l) 3.16 -1.35 2.33; C(l) -2.32 2.09 2.37"}, "doubts": ["Some of these results are doubtful; see the notes after them."], "notes_on_the_results": {"doubts": ["Co(EtCp)2* on the clean face has no bond to the surface, but a Bader charge of +0.62 e in rev-vdW-DF2. The energy of such a transfer of charge depends on the cell's area, and these functionals tend to overstate it."]}, "run_times": ["a search for a fragment's layers with the learned potential PET-MAD (272 atoms): 11,290 s on 16 vCPUs (AMD EPYC).", "anneals by molecular dynamics, and relaxations with a learned potential, and not DFT (192 atoms): 61 s on one shared H100.", "relaxations with a learned potential, and not DFT, 2 runs (192 to 225 atoms): 2 to 3 s each on one shared H100.", "rev-vdW-DF2 relaxation of a slab in our DFT code, 9 runs (192 to 225 atoms): 403 to 2,478 s each on 16 vCPUs (AMD EPYC, Intel Xeon).", "rev-vdW-DF2 single point on a slab in our DFT code, with a search for lower electronic states, 2 runs (192 atoms): 107 to 1,330 s each on 16 vCPUs (AMD EPYC, Intel Xeon).", "a search for a fragment's poses with the learned potential PET-MAD (177 atoms): 1,733 s on 16 vCPUs (AMD EPYC).", "a search for a fragment's poses among spectators with the learned potential PET-MAD (225 atoms): 988 s on 16 vCPUs (AMD EPYC).", "a run of our DFT code that needed more memory (192 atoms): 400 s on 16 vCPUs (AMD EPYC).", "rev-vdW-DF2 single point on a slab in our DFT code, with a search for lower electronic states, 2 runs (192 to 225 atoms): 335 to 422 s each on 32 vCPUs (AMD EPYC).", "r²SCAN+rVV10 single point on a slab in our DFT code, with a search for lower electronic states (192 atoms): 609 s on 16 vCPUs (Intel Xeon).", "optB88-vdW single point on a slab in our DFT code, with a search for lower electronic states (192 atoms): 176 s on 16 vCPUs (Intel Xeon).", "RPBE single point on a slab in our DFT code, with a search for lower electronic states (192 atoms): 198 s on 16 vCPUs (Intel Xeon).", "rev-vdW-DF2 force constants of an adsorbate by finite differences in our DFT code, 6 runs (225 atoms): 2,277 to 7,952 s each on 16 vCPUs (AMD EPYC, Intel Xeon).", "r²SCAN+rVV10 single point on a slab in our DFT code, with a search for lower electronic states (225 atoms): 793 s on 32 vCPUs (AMD EPYC).", "optB88-vdW single point on a slab in our DFT code, with a search for lower electronic states (225 atoms): 683 s on 32 vCPUs (AMD EPYC).", "RPBE single point on a slab in our DFT code, with a search for lower electronic states (225 atoms): 505 s on 32 vCPUs (Intel Xeon)."]}